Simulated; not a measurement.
{"formula": "HfO2", "space_group": "P4_2/nmc", "property": "a dopant's or impurity's charge states, levels and formation energy", "of": {"defect": "Ta on Hf's site"}, "series": ["Guests on Hf's site in HfO2 (P4_2/nmc)", "Ta on Hf's site in different crystals"], "results": {"r²SCAN": {"method": {"name": "r²SCAN supercell at one k-point, searched from several starting structures in PBEsol, corrected for its size, and set against HSE06's band edges", "program": "VASP 6.6.1 for the supercells and the alignment of the band edges, and our DFT code for the host's permittivities, gap in HSE06 and competing phases, with our own scripts for the search, the relaxations and the size correction", "known_error": "As it's run here, against 33 measured levels of 4d and 5d metals on a site (21 in Si or Ge), this method was 0.18 eV off on average, or 14% of the gap (35% at worst), and mostly too high, where guessing mid-gap is 26% off. Any that it didn't find in the gap (5) count as at its edge. That passed our mark. As it's run here, 16 levels of single donors were 0.12 eV from measured ones on average, or 39% of their mean depth. It gave no value for 4 more, which may be the harder ones. The tests of the method as it's run here weren't blind: the calculation, and our rules for which values count, were refined after results on those cases had been seen, though nothing was fitted to them. With earlier builds and no larger supercell, a blind test missed our pass mark on 20 donors, whose depths were 0.15 eV from measured ones on average (75% of the mean depth). Formation energies were checked only for 8 interstitial 3d metals in Si, and were 0.43 eV (16%) from measured ones on average, and mostly too low.", "formation_energies": "They are VASP's, and aren't shifted to our DFT code's, since no repeat in that code gave one. Only one of the host's elements is set by our DFT code's formation energy of the host. VASP's PAW files here are lighter, and on 247 binary compounds such files' formation energies differed from our DFT code's by 2% on average, but by up to 0.6 eV an ion in oxides."}, "values": {"stable_charges": null, "transition_levels": null, "formation_energy_with_fermi_level_at_valence_band_top_eV": null, "formation_energy_with_fermi_level_in_mid_gap_eV": null}}, "HSE06": {"method": {"name": "HSE06 supercell at one k-point, with the atoms relaxed from where r²SCAN left them after a search in PBEsol, and also from where the other hybrid did, and corrected for its size", "program": "Our DFT code, after the semilocal runs in VASP 6.6.1, with our own scripts for the search, the relaxations and the size correction", "known_error": "As it's run here, against 33 measured levels of 4d and 5d metals on a site (21 in Si or Ge), this method was 0.12 eV off on average, or 10% of the gap (32% at worst), and mostly too high, where guessing mid-gap is 26% off. Any that it didn't find in the gap (6) count as at its edge. That passed our mark. As it's run here, 19 levels of single donors were 0.10 eV from measured ones on average, or 32% of their mean depth. It gave no value for 1 more, which may be the harder ones. The tests of the method as it's run here weren't blind: the calculation, and our rules for which values count, were refined after results on those cases had been seen, though nothing was fitted to them. With an earlier build of VASP, no larger supercell and the atoms held, a blind test missed our pass mark on 20 donors, whose depths were 0.13 eV from measured ones on average (59% of the mean depth)."}, "values": {"stable_charges": null, "transition_levels": null}}, "DD-RSH-CAM": {"method": {"name": "DD-RSH-CAM supercell at one k-point, with the atoms relaxed from where r²SCAN left them after a search in PBEsol, and also from where the other hybrid did, and corrected for its size", "program": "Our DFT code, after the semilocal runs in VASP 6.6.1, with our own scripts for the search, the relaxations and the size correction", "known_error": "As it's run here, against 31 measured levels of 4d and 5d metals on a site (21 in Si or Ge), this method was 0.17 eV off on average, or 13% of the gap (32% at worst), and mostly too high, where guessing mid-gap is 25% off. Any that it didn't find in the gap (6) count as at its edge. That passed our mark. It gave no value for 2 more. As it's run here, 20 levels of single donors were 0.15 eV from measured ones on average, or 50% of their mean depth, and mostly too deep. The tests of the method as it's run here weren't blind: the calculation, and our rules for which values count, were refined after results on those cases had been seen, though nothing was fitted to them. With an earlier build of VASP, no larger supercell and the atoms held, a blind test missed our pass mark on 17 donors, whose depths were 0.19 eV from measured ones on average (79% of the mean depth)."}, "values": {"stable_charges": null, "transition_levels": null}}}, "agreement": "No functional gave this defect settled charges or levels, so there are none to compare.", "explaining_quantities": {"about": "These are for the first supercell, and the charges that came out stable, except those whose energy is only an estimate. Each functional relaxes from the last one's structure, and stops once it's predicted to gain under 8 meV more (16 in r²SCAN, after its first step), so distances may be a few hundredths of an Å off its own minimum, or still the last one's. One k-point can split bonds that should be equal, by as much as 6% for a soft centre in a narrow gap, and so a splitting of that size doesn't show a real distortion. A guest's move off its site may be false too. Orbitals are Kohn–Sham ones at the supercell's one k-point, which misses the band edges, and count from that functional's own valence-band top with no correction for the cell's charge, so they aren't transition levels. The nearest atoms needn't all be bonded.", "host_band_edges_on_r²SCAN's_structure_with_the_mean_potentials_aligned": {"r²SCAN": {"valence_band_top_eV": 0.0, "conduction_band_bottom_eV": 5.25}, "HSE06": {"valence_band_top_eV": -0.68, "conduction_band_bottom_eV": 5.68}}, "r²SCAN": {"moments_and_shares": "within VASP's atomic spheres", "nearest_atoms_of_the_replaced_atom_Å": {"O": [2.05, 2.05, 2.05, 2.05, 2.39, 2.39, 2.39, 2.39]}, "by_charge": {"+1": {"is_settled": false, "no_atom_moved_in_this_functional": true, "nearest_atoms_Å": {"O": [1.95, 1.95, 1.95, 1.95, 2.4, 2.4, 2.4, 2.41]}, "guest_off_its_site_Å": 0.0, "largest_move_of_a_host_atom_Å": 0.12, "the_cell's_moment_μB": 0, "highest_filled_orbital": {"eV": -0.07, "percent_on_the_guest": 0}, "lowest_empty_orbital": {"eV": 4.49, "percent_on_the_guest": 76}}, "0": {"is_settled": false, "no_atom_moved_in_this_functional": true, "nearest_atoms_Å": {"O": [2.01, 2.01, 2.01, 2.01, 2.43, 2.43, 2.44, 2.45]}, "guest_off_its_site_Å": 0.01, "largest_move_of_a_host_atom_Å": 0.13, "the_cell's_moment_μB": 1, "moment_on_the_guest_μB": 0.73, "highest_filled_orbital": {"eV": 4.0, "percent_on_the_guest": 78}, "lowest_empty_orbital": {"eV": 4.93, "percent_on_the_guest": 68}}, "-3": {"is_settled": false, "nearest_atoms_Å": {"O": [2.1, 2.11, 2.11, 2.3, 2.4, 2.44, 2.57], "Hf": [2.74]}, "guest_off_its_site_Å": 0.48, "largest_move_of_a_host_atom_Å": 0.49, "the_cell's_moment_μB": 0, "highest_filled_orbital": {"eV": 3.56, "percent_on_the_guest": 49}, "lowest_empty_orbital": {"eV": 5.27, "percent_on_the_guest": 10}}}}, "HSE06": {"moments_and_shares": "Hirshfeld's and Voronoi's, in our DFT code", "nearest_atoms_of_the_replaced_atom_Å": {"O": [2.06, 2.06, 2.06, 2.07, 2.38, 2.38, 2.38, 2.38]}, "by_charge": {"+1": {"is_settled": false, "nearest_atoms_Å": {"O": [1.94, 1.94, 1.94, 1.94, 2.38, 2.39, 2.39, 2.39]}, "guest_off_its_site_Å": 0.0, "largest_move_of_a_host_atom_Å": 0.13, "the_cell's_moment_μB": 0, "highest_filled_orbital": {"eV": -0.04, "percent_on_the_guest": 0}, "lowest_empty_orbital": {"eV": 5.8, "percent_on_the_guest": 59}}, "0": {"is_settled": false, "nearest_atoms_Å": {"O": [2.01, 2.01, 2.02, 2.02, 2.41, 2.41, 2.43, 2.43]}, "guest_off_its_site_Å": 0.01, "largest_move_of_a_host_atom_Å": 0.13, "the_cell's_moment_μB": 1, "moment_on_the_guest_μB": 0.76, "highest_filled_orbital": {"eV": 4.12, "percent_on_the_guest": 64}, "lowest_empty_orbital": {"eV": 6.21, "percent_on_the_guest": 48}}, "-1": {"is_settled": false, "nearest_atoms_Å": {"O": [2.14, 2.14, 2.15, 2.15, 2.37, 2.39, 2.39, 2.39]}, "guest_off_its_site_Å": 0.0, "largest_move_of_a_host_atom_Å": 0.13, "the_cell's_moment_μB": 2, "moment_on_the_guest_μB": 1.51, "highest_filled_orbital": {"eV": 4.46, "percent_on_the_guest": 66}, "lowest_empty_orbital": {"eV": 6.57, "percent_on_the_guest": 1}}, "-3": {"is_settled": false, "nearest_atoms_Å": {"O": [2.09, 2.1, 2.1, 2.27, 2.41, 2.42, 2.56], "Hf": [2.71]}, "guest_off_its_site_Å": 0.5, "largest_move_of_a_host_atom_Å": 0.48, "the_cell's_moment_μB": 0, "highest_filled_orbital": {"eV": 3.92, "percent_on_the_guest": 37}, "lowest_empty_orbital": {"eV": 6.37, "percent_on_the_guest": 9}}}}, "DD-RSH-CAM": {"moments_and_shares": "Hirshfeld's and Voronoi's, in our DFT code", "nearest_atoms_of_the_replaced_atom_Å": {"O": [2.06, 2.06, 2.06, 2.06, 2.38, 2.38, 2.38, 2.39]}, "by_charge": {"+1": {"is_settled": false, "nearest_atoms_Å": {"O": [1.93, 1.93, 1.93, 1.93, 2.39, 2.39, 2.39, 2.4]}, "guest_off_its_site_Å": 0.0, "largest_move_of_a_host_atom_Å": 0.14, "the_cell's_moment_μB": 0, "highest_filled_orbital": {"eV": -0.04, "percent_on_the_guest": 0}, "lowest_empty_orbital": {"eV": 6.83, "percent_on_the_guest": 58}}, "0": {"is_settled": false, "nearest_atoms_Å": {"O": [2.01, 2.01, 2.01, 2.01, 2.42, 2.42, 2.43, 2.43]}, "guest_off_its_site_Å": 0.01, "largest_move_of_a_host_atom_Å": 0.13, "the_cell's_moment_μB": 1, "moment_on_the_guest_μB": 0.77, "highest_filled_orbital": {"eV": 4.24, "percent_on_the_guest": 65}, "lowest_empty_orbital": {"eV": 7.23, "percent_on_the_guest": 49}}, "-1": {"is_settled": false, "nearest_atoms_Å": {"O": [2.14, 2.14, 2.15, 2.15, 2.38, 2.39, 2.4, 2.4]}, "guest_off_its_site_Å": 0.0, "largest_move_of_a_host_atom_Å": 0.13, "the_cell's_moment_μB": 2, "moment_on_the_guest_μB": 1.53, "highest_filled_orbital": {"eV": 4.54, "percent_on_the_guest": 67}, "lowest_empty_orbital": {"eV": 7.59, "percent_on_the_guest": 1}}, "-3": {"is_settled": false, "nearest_atoms_Å": {"O": [2.09, 2.1, 2.1, 2.26, 2.41, 2.43, 2.58], "Hf": [2.71]}, "guest_off_its_site_Å": 0.5, "largest_move_of_a_host_atom_Å": 0.48, "the_cell's_moment_μB": 0, "highest_filled_orbital": {"eV": 4.26, "percent_on_the_guest": 36}, "lowest_empty_orbital": {"eV": 7.36, "percent_on_the_guest": 10}}}}}, "structure": {"host": {"relaxed_in": "r²SCAN", "relaxed_by": "our DFT code", "origin_choice": 2, "cell": {"a": 3.576, "c": 5.202}, "sites": [["Hf", "2a", 0.75, 0.25, 0.75], ["O", "4d", 0.25, 0.25, 0.0538]], "starting_structure": "a calculated one from the Materials Project"}, "defect_in_r²SCAN": {"supercell_vectors_Å": [[3.576, 7.153, -5.202], [3.576, 7.153, 5.202], [7.153, -3.576, -5.202]], "the_16_nearest_atoms_from_the_guest_by_charge_Å": {"+1, not settled": [["O", 0.01, 1.72, 0.92], ["O", 0.0, -1.72, 0.92], ["O", -1.72, 0.0, -0.92], ["O", 1.72, 0.0, -0.92], ["O", 0.0, -1.77, -1.62], ["O", -1.77, 0.0, 1.62], ["O", 0.0, 1.77, -1.62], ["O", 1.78, 0.0, 1.62], ["Hf", 0.01, -3.6, -0.01], ["Hf", -0.01, 3.6, -0.01], ["Hf", 3.6, 0.01, 0.01], ["Hf", -3.6, -0.01, 0.01], ["Hf", 1.81, 1.79, 2.61], ["Hf", 1.79, -1.81, -2.61], ["Hf", -1.81, -1.79, 2.61], ["Hf", -1.79, 1.81, -2.61]], "0, not settled": [["O", 0.13, 1.75, 0.97], ["O", -0.12, -1.76, 0.97], ["O", -1.75, -0.12, -0.99], ["O", 1.75, 0.12, -0.99], ["O", -1.84, 0.04, 1.59], ["O", 1.85, -0.04, 1.59], ["O", -0.03, 1.85, -1.59], ["O", 0.03, -1.85, -1.59], ["Hf", -3.56, 0.0, 0.01], ["Hf", 3.56, 0.0, 0.01], ["Hf", 0.01, 3.58, -0.02], ["Hf", -0.01, -3.58, -0.02], ["Hf", -1.77, -1.79, 2.57], ["Hf", 1.77, 1.78, 2.57], ["Hf", 1.78, 1.79, -2.58], ["Hf", -1.78, -1.79, -2.58]], "-3, not settled": [["O", -1.46, -0.31, -1.47], ["O", 0.21, -1.97, 0.72], ["O", 0.62, 1.89, 0.71], ["O", -1.95, -0.46, 1.12], ["O", 1.94, -0.15, -1.4], ["O", 2.11, -0.17, 1.21], ["O", 0.17, 1.72, -1.9], ["Hf", -1.36, 1.44, 1.88], ["O", 0.31, -2.2, -1.99], ["Hf", -3.28, -0.21, -0.47], ["Hf", -1.42, -2.03, 2.33], ["Hf", 1.97, 1.63, 2.28], ["Hf", 0.1, 3.45, -0.51], ["Hf", 2.04, -1.99, 2.14], ["Hf", -1.56, 1.57, -2.97], ["O", 0.18, 1.69, 3.33]]}}}, "notes": {"on all the methods": ["Charges from +1 to −3 were calculated, in a supercell of 60 atoms whose images lie 9.5 Å apart. There, at one mean-value k-point, away from Γ, VASP relaxed 21 defect structures with PBEsol, and then, with r²SCAN, the best at each charge that the defect held. A relaxation stops, often at its first step in the second functional, once it is predicted to gain under 4 meV more in the first or 8 meV in the second (16 after its first step), and that gain is counted. One that runs out of steps may have up to 50 meV left. The size correction (after Kumagai and Oba) uses a static permittivity of 17 to 175 by axis.", "Only the nearest neighbours are listed, so longer bonds may be left out.", "Every value leaves out spin–orbit coupling, which in r²SCAN hardly changes the host's gap. It is strong in the 5d shell of Ta, so any level or spin that involves that shell is less sure.", "The host was relaxed with its symmetry kept. On a coarser k-mesh that both codes took, VASP's gap with the supercell's PAW files differs from our DFT code's in HSE06 by −0.059 eV (−0.9%), and in DD-RSH-CAM by −0.156 eV (−2.1%). The conduction-band bottom is set by our DFT code's gap, so depths below it from VASP's cells would change by as much against VASP's own.", "DD-RSH-CAM's share of exact exchange comes from the electronic permittivity in r²SCAN, and wasn't made self-consistent. Fitted to the screening in the random-phase approximation on r²SCAN's bands, its inverse range is 1.53 Å⁻¹.", "The search can miss a lower structure. In the quickest 59 settled defects of a random sample, twelve further random starting structures at each charge that they held lowered the least energy at some Fermi level by over 0.1 eV in 8, in r²SCAN's first supercell, and by up to 1.3 eV (26% of that gap). This record's search had no such random structures.", "To scale any error here, 0.1 eV is 1.6% of this crystal's gap in HSE06. The tests and other runs of ours that the methods' notes cite mostly used earlier builds of the programs."], "on r²SCAN": ["The band edges are HSE06's, by our DFT code, 6.4 eV apart, with the top placed by VASP. Aligned by the mean electrostatic potential, HSE06's valence-band top lies 0.68 eV below r²SCAN's, and its conduction-band bottom 0.43 eV above r²SCAN's, whose gap is 5.25 eV with the supercell's settings. Unless it is said below, a deep level stays put while those edges move, so its depth changes by that edge's shift.", "The defect's levels aren't settled, since at a charge of −2 a rearrangement reached the far half of the cell. Started from the same rearrangement, the perfect supercell gains nothing that matters in PBEsol, so the rearrangement is the defect's own, and reaches too far for this cell.", "The study goes on without counting those runs of the defect, so none of the numbers below is settled. As the Fermi level rises through the gap, the defect's charge goes from +1 to 0, then −3. (+1/0) lies 4.85 eV above the valence-band top and 1.51 eV below the conduction-band bottom. (0/−3) lies 5.29 eV above the valence-band top and 1.07 eV below the conduction-band bottom. It takes more than one electron at once (negative U), and there the charge −1 lies 0.03 eV higher and −2 lies 0.39 eV higher. A missing state could only deepen the donor level.", "At a charge of +1, it has 8 O at 1.95 to 2.41 Å, where Hf had 8 O at 2.06 to 2.39 Å. At a charge of 0, with one unpaired electron and 87% of the atoms' spin on one Ta, it has 8 O at 2.01 to 2.45 Å, where Hf had 8 O at 2.06 to 2.39 Å. At a charge of −3, it has 7 O at 2.10 to 2.57 Å, where Hf had 8 O at 2.06 to 2.39 Å (of which 1 O is now 2.98 Å away), and lies 0.5 Å off the site.", "Formation energy, not settled: −0.44 eV with the Fermi level in mid-gap (−3.62 eV at the valence-band top and −1.99 eV at the conduction-band bottom), under the conditions of growth that favour the defect most, with chemical potentials, counted from the elements at 0 K, of −0.09 eV for Ta and −2.68 eV for Hf, in equilibrium with solid Ta₄O₅ (structure by analogy) and solid Ta₂O₅ (structure by analogy). Where the energy is below zero, the defect would form until it had moved the Fermi level.", "At a charge of 0 the defect can capture a hole from the valence-band top, which frees 4.85 eV. Its luminescence isn't settled, since its levels aren't, so these numbers are only for information. The atoms then move, by 2.8 amu^½ Å in mass-weighted distance, and give 1.01 eV to phonons, so the emission peaks at 3.84 eV. Of that relaxation, 0.47 eV is the correction for the cell's size, mostly for the ions' polarisation beyond it. The motion and its forces are only those within the cell. By the forces that set off that motion, the phonons' mean energy is 71 meV, and so the Huang–Rhys factor is 14. That makes the band 0.63 eV wide at half its height in the cold, and 0.67 eV at 300 K. The two states' parabolas cross 3.6 eV up, which is the classical barrier to capture without light. Any error in HSE06's gap passes into these energies.", "At a charge of −2 at least one starting structure didn't settle, or moved atoms too far out for this cell, and is left out. Where Ta has a partly filled d or f shell, its levels are less sure, since r²SCAN misplaces such a shell.", "These further numbers aren't settled. Another state at a charge of −2 isn't counted, since a rearrangement reached the far half of the cell. If it is counted, then by r²SCAN's own states, at +1, 0, −1, −2 and −3, (0/−2) lies 1.19 eV below the conduction-band bottom, and (−2/−3) lies 0.83 eV below the conduction-band bottom.", "The chemical potentials rest on energies at 0 K in r²SCAN, by our DFT code, of the elements, the host and any competing phases, each relaxed within its symmetry and searched for lower magnetic states in small cells. Those phases were picked from lists of known and predicted crystals by earlier calculations and learned potentials' estimates, so one may have been missed. Unmeasured cells that seem to be only the host with a little of the guest weren't counted.", "The potentials depend on a compound of which our lists have no measured structure. If it isn't really so stable, the defect would usually cost less."], "on HSE06": ["The defect's levels aren't settled, since at a charge of −2 a rearrangement reached the far half of the cell. Started from the same rearrangement, the perfect supercell gains nothing that matters in PBEsol, so the rearrangement is the defect's own, and reaches too far for this cell. The study goes on without counting those runs of the defect, so none of the numbers below is settled.", "Our DFT code then relaxed the perfect cell and eight of the defect's structures in HSE06, on the same lattice. The perfect cell's atoms moved by up to 0.02 Å, which gained 0.04 eV, and the defect's structures were given the same moves beforehand. The valence-band top and the gap of 6.33 eV are HSE06's by our DFT code for the crystal's own cell, whose atoms were relaxed likewise, but on a k-mesh and with its symmetry kept. That narrowed the gap by 0.03 eV.", "At each structure's end our DFT code searched for a lower electronic state, with the net spin free. The atoms were held in that search, so it can miss a state that is lower only once they have moved. For the states that count it found none more than 0.03 eV lower.", "At a charge of −1 the defect was also relaxed from the structure and spin that it has in DD-RSH-CAM, which gave the state that counts, whose gain on relaxing is from there.", "As the Fermi level rises through the gap, the defect's charge goes from +1 to 0, then −1, then −3. (+1/0) lies 4.91 eV above the valence-band top and 1.43 eV below the conduction-band bottom. (0/−1) lies 5.35 eV above the valence-band top and 0.98 eV below the conduction-band bottom. (−1/−3) lies 5.50 eV above the valence-band top and 0.84 eV below the conduction-band bottom. It takes more than one electron at once (negative U), and there the charge −2 lies 0.46 eV higher.", "Counting from the valence-band top, the study from r²SCAN's energies, in HSE06's gap of 6.37 eV on r²SCAN's structure, has (+1/0) at 4.85 eV; (0/−3) at 5.29 eV.", "At a charge of +1, it has 8 O at 1.94 to 2.39 Å, where Hf had 8 O at 2.07 to 2.38 Å. At a charge of 0, with one unpaired electron and 76% of the atoms' spin on one Ta, it has 8 O at 2.01 to 2.43 Å, where Hf had 8 O at 2.07 to 2.38 Å. At a charge of −1, with two unpaired electrons and 75% of the atoms' spin on one Ta, it has 8 O at 2.14 to 2.39 Å, where Hf had 8 O at 2.07 to 2.38 Å. At a charge of −3, it has 7 O at 2.09 to 2.56 Å, where Hf had 8 O at 2.07 to 2.38 Å (of which 1 O is now 2.99 Å away), and lies 0.5 Å off the site.", "The defect's own relaxation in HSE06 gained 0.03 eV at +1, 0.01 eV at 0, 0.01 eV at −1, 0.03 eV at −2 and 0.04 eV at −3.", "At a charge of 0 the defect can capture a hole from the valence-band top, which frees 4.91 eV. Its luminescence isn't settled, since its levels aren't, so these numbers are only for information. The atoms then move, by 2.8 amu^½ Å in mass-weighted distance, and give 1.13 eV to phonons, so the emission peaks at 3.78 eV. Of that relaxation, 0.47 eV is the correction for the cell's size, mostly for the ions' polarisation beyond it. The motion and its forces are only those within the cell. By the forces that set off that motion, the phonons' mean energy is 72 meV, and so the Huang–Rhys factor is 16. That makes the band 0.67 eV wide at half its height in the cold, and 0.71 eV at 300 K. The two states' parabolas cross 3.2 eV up, which is the classical barrier to capture without light. Any error in HSE06's gap passes into these energies.", "At a charge of −2 at least one starting structure didn't settle, or moved atoms too far out for this cell, and is left out. Where Ta has a partly filled d or f shell, its levels are less sure, since its starting structures and spins come from semilocal functionals, and a hybrid too can misplace such a shell.", "These further numbers aren't settled. Another state at a charge of −2 isn't counted, since a rearrangement reached the far half of the cell before the hybrid's own relaxation. If it is counted, then by HSE06's own states, at +1, 0, −1, −2 and −3, (0/−2) lies 1.01 eV below the conduction-band bottom, and (−2/−3) lies 0.63 eV below the conduction-band bottom."], "on DD-RSH-CAM": ["The defect's levels aren't settled, since at a charge of −2 a rearrangement reached the far half of the cell. Started from the same rearrangement, the perfect supercell gains nothing that matters in PBEsol, so the rearrangement is the defect's own, and reaches too far for this cell. The study goes on without counting those runs of the defect, so none of the numbers below is settled.", "Our DFT code then relaxed the perfect cell and eight of the defect's structures in DD-RSH-CAM, on the same lattice. The perfect cell's atoms moved by up to 0.02 Å, which gained 0.02 eV, and the defect's structures were given the same moves beforehand. The valence-band top and the gap of 7.35 eV are DD-RSH-CAM's by our DFT code for the crystal's own cell, whose atoms were relaxed likewise, but on a k-mesh and with its symmetry kept. That narrowed the gap by 0.01 eV. DD-RSH-CAM's share of exact exchange falls from 100% at short range to 21% at long range, which is the inverse of the crystal's electronic permittivity, and is half way between at 0.3 Å. Where a band edge is made of d levels whose shell isn't full, DD-RSH-CAM's gap can be far too wide: by 1 to 3 eV in the monoxides from MnO to NiO (Liu et al., 2020, J. Phys.: Condens. Matter 32, 015502). In our tests it is 0.7 eV too wide in TiO₂, whose shell is empty, and in LiCoO₂, whose cobalt has no moment, it is 6.5 eV where HSE06 gives 4.2.", "At each structure's end our DFT code searched for a lower electronic state, with the net spin free. The atoms were held in that search, so it can miss a state that is lower only once they have moved. For the states that count it found none more than 0.03 eV lower.", "At a charge of −1 the defect was also relaxed from the structure and spin that it has in HSE06, which gave no clearly lower state that it holds tightly.", "As the Fermi level rises through the gap, the defect's charge goes from +1 to 0, then −1, then −3. (+1/0) lies 5.48 eV above the valence-band top and 1.86 eV below the conduction-band bottom. (0/−1) lies 5.92 eV above the valence-band top and 1.43 eV below the conduction-band bottom. (−1/−3) lies 6.27 eV above the valence-band top and 1.08 eV below the conduction-band bottom. It takes more than one electron at once (negative U), and there the charge −2 lies 0.50 eV higher.", "Counting from the valence-band top, the study from r²SCAN's energies, in HSE06's gap of 6.4 eV, has (+1/0) at 4.85 eV; (0/−3) at 5.29 eV. That puts (+1/0) 1.51 eV and (0/−3) 1.07 eV below HSE06's conduction-band bottom.", "At a charge of +1, it has 8 O at 1.93 to 2.40 Å, where Hf had 8 O at 2.07 to 2.38 Å. At a charge of 0, with one unpaired electron and 77% of the atoms' spin on one Ta, it has 8 O at 2.01 to 2.43 Å, where Hf had 8 O at 2.07 to 2.38 Å. At a charge of −1, with two unpaired electrons and 76% of the atoms' spin on one Ta, it has 8 O at 2.14 to 2.40 Å, where Hf had 8 O at 2.07 to 2.38 Å. At a charge of −3, it has 6 O at 2.09 to 2.43 Å, where Hf had 8 O at 2.07 to 2.38 Å (of which 2 O are now 2.58 to 3.00 Å away), and lies 0.5 Å off the site.", "The defect's own relaxation in DD-RSH-CAM gained 0.04 eV at +1, 0.01 eV at 0, 0.29 eV at −1, 0.04 eV at −2 and 0.04 eV at −3.", "At a charge of 0 the defect can capture a hole from the valence-band top, which frees 5.48 eV. Its luminescence isn't settled, since its levels aren't, so these numbers are only for information. The atoms then move, by 2.8 amu^½ Å in mass-weighted distance, and give 1.17 eV to phonons, so the emission peaks at 4.32 eV. Of that relaxation, 0.48 eV is the correction for the cell's size, mostly for the ions' polarisation beyond it. The motion and its forces are only those within the cell. By the forces that set off that motion, the phonons' mean energy is 74 meV, and so the Huang–Rhys factor is 16. That makes the band 0.69 eV wide at half its height in the cold, and 0.73 eV at 300 K. The two states' parabolas cross 4.0 eV up, which is the classical barrier to capture without light. Any error in DD-RSH-CAM's gap passes into these energies.", "At a charge of −2 at least one starting structure didn't settle, or moved atoms too far out for this cell, and is left out. Where Ta has a partly filled d or f shell, its levels are less sure, since its starting structures and spins come from semilocal functionals, and a hybrid too can misplace such a shell.", "These further numbers aren't settled. Another state at a charge of −2 isn't counted, since a rearrangement reached the far half of the cell before the hybrid's own relaxation. If it is counted, then by DD-RSH-CAM's own states, at +1, 0, −1, −2 and −3, (−1/−2) lies 1.21 eV below the conduction-band bottom, and (−2/−3) lies 0.95 eV below the conduction-band bottom."]}, "run_times": ["HSE06 single point, with a search for lower states, in our DFT code, 2 runs (60 atoms): 285 to 299 s each on 8 vCPUs (AMD EPYC, Intel Xeon).", "HSE06 relaxation, with a search for lower states, in our DFT code, 9 runs (60 atoms): 189 to 1,453 s each on 8 vCPUs (AMD EPYC, Intel Xeon).", "HSE06 band edges of the host in our DFT code (6 atoms): 10 s on 16 vCPUs (AMD EPYC).", "HSE06 relaxation of the host's own cell in our DFT code (6 atoms): 26 s on 8 vCPUs (Intel Xeon).", "HSE06 band edges of the host in our DFT code (6 atoms): 33 s on 8 vCPUs (Intel Xeon).", "DD-RSH-CAM single point, with a search for lower states, in our DFT code, 2 runs (60 atoms): 470 to 495 s each on 8 vCPUs (AMD EPYC, Intel Xeon).", "DD-RSH-CAM relaxation, with a search for lower states, in our DFT code, 10 runs (60 atoms): 292 to 2,930 s each on 8 vCPUs (AMD EPYC, Intel Xeon).", "DD-RSH-CAM band edges of the host in our DFT code (6 atoms): 11 s on 16 vCPUs (AMD EPYC).", "DD-RSH-CAM relaxation of the host's own cell in our DFT code (6 atoms): 35 s on 8 vCPUs (AMD EPYC).", "DD-RSH-CAM band edges of the host in our DFT code (6 atoms): 24 s on 8 vCPUs (AMD EPYC)."]}